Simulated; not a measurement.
{"material": "rutile TiO₂, as a (101) film strained 25% of the way to the lattice of IrO₂", "wanted": "its permittivity, soft modes and gap, as a capacitor's dielectric", "series": ["rutile TiO₂, as a (hkl) film strained 25% of the way to the lattice of IrO₂: the film's plane changes", "rutile TiO₂, as a (101) film strained 25% of the way to the lattice of an electrode: the electrode changes", "rutile TiO₂, as a (101) film strained towards the lattice of IrO₂: the share of the misfit changes"], "method": "Plane-wave PAW DFT in VASP 6.6.1 (a patched build, r10), at 0 K and without spin, in a neutral periodic cell, Ti₈O₁₆. It has a cutoff of 600 eV, mostly the GW potentials, a correction for Pulay stress, and 16 k-points, moved a quarter of a step off Γ. The learned potential PET-MAD searched for distortions from 33 shaken starts, and PBEsol relaxed its lowest minimum. Each functional relaxed the atoms and the lattice itself, and went on downhill wherever a vibration at Γ was unstable, alone or with a strain, whose stiffness was taken from the learned potential. So only distortions with this cell's period were tried. The film is a bulk cell with no surfaces, which can stretch and shear out of its plane. Its strain is counted from the stress-free cell's lattice in the same functional, made tetragonal at its own volume, and is positive in tension. The electrode gives only its lattice, which is relaxed in that functional without spin. The misfit is between the two crystals' lattices, each averaged to its ideal phase's symmetry. Force constants are by central differences: along all 69 directions in PBEsol, and along the soft and polar ones (14 in r²SCAN+rVV10 and 14 in the LDA) in the others, with PBEsol's between the rest. Optical permittivities and Born charges are by perturbation theory, which VASP doesn't have for meta-GGAs. So each permittivity that is labelled r²SCAN+rVV10 has that functional's structure and forces, but PBEsol's optical part and Born charges on that structure. For fields of 1 MV/cm, the atoms are relaxed at fixed strain under the field's forces on their zero-field Born charges, with the symmetry that the field leaves. Gaps are on a finer mesh through Γ. A hybrid's is for the r²SCAN+rVV10 structure, as PBEsol's gap there plus the hybrid's change from it on a coarse mesh. The dielectric-dependent hybrid is PBE0 with its share of exact exchange set to 1 over PBEsol's mean optical permittivity there.", "definitions": "Permittivities are relative and at fixed strain, for one domain with classical ions at 0 K, and have no part from moving walls, hopping defects or carriers. a, b and c are the conventional axes of the ideal rutile structure, as this cell deforms them. Where it shears them, values along a, b and c are along the three perpendicular directions that lie nearest to them. A mean is a third of the trace. A numerical range is for every force constant being 0.1 eV/Å² stiffer or softer, and a permittivity is given as over a value where a direction that carries a dipole is too flat to resolve. The permittivity between two fields is the change in electric displacement over the change in field, each applied to the relaxed cell. An axis's soft mode is the lowest transverse vibration that gives at least a tenth of the ions' permittivity along it, or else the one that gives most. Where several give about a tenth, a slight change in the forces can change which that is. Even with no strain, a film's plane can split equal vibrations, and so their share. A negative frequency is an imaginary one. A polar distortion is one that allows a polarisation which the ions on their ideal sites wouldn't, and may be only a dopant's off-centring. Shifts are from the nearest ideal sites, less the anions' mean shift. Their polarisation has no part from the electrons, and includes that of the atoms that move around a dopant or vacancy, which isn't ferroelectricity. Space groups hold within 0.012 Å, and coordinations are Hoppe's effective ones. A cell's framework is the bonds of the cations on Ti's sites, up to 1.3 times each one's mean length. The cell counts as its phase while it keeps most of the ideal framework's bonds, gains few others, and keeps roughly its shape, so it may be tilted, distorted, or rebuilt around a dopant.", "known_errors": ["Against measurements, where the first method is judged by marks that were set beforehand. In these checks alone, a cell with any polar distortion counts as having a 1/ε of 0, since none of the measured crystals is ferroelectric.", "1/ε of rutile, anatase, SnO₂ and GeO₂ at room temperature, in r²SCAN+rVV10, PBEsol and the LDA: 7 values are off by a mean 27%, 31% and 21%, or with signs −23%, −31% and −19% (mark 20%). That misses.", "1/ε of rutile, titanates and BaZrO₃ under 50 K, in r²SCAN+rVV10, PBEsol and the LDA: 6 values are off by a mean 32%, 49% and 31%, or with signs −27%, −49% and −2.7% (mark 20%). That misses.", "1/ε between undoped oxides or their axes, in r²SCAN+rVV10, PBEsol and the LDA: 20 changes are off by 23%, 24% and 26% of their mean size (mark 50%); the sign is right in 20, 20 and 20 of 20 (mark 80%). That passes. Scored again afterwards, with each polar cell's own permittivity: 20 changes are off by 24%, 26% and 26% of their mean size; the sign is right in 20, 19 and 20 of 20.", "Anatase's soft mode under strain, with no measurement on strained rutile, in r²SCAN+rVV10, PBEsol and the LDA: 3 changes are off by 113%, 121% and 62% of their mean size (mark 50%); the sign is right in 3, 3 and 3 of 3 (mark 100%). That misses.", "SrTiO₃'s permittivity between ±1 MV/cm at room temperature, from a fit that is probably extrapolated, and which of two directions in rutile a field lowers more, in r²SCAN+rVV10, PBEsol and the LDA: 1 value is off by 39%, 54% and 17%, or with signs 39%, 54% and 17% (mark 30%); the sign is right in 1, 1 and 1 of 1 (mark 100%). That misses.", "Undoped oxides' soft modes at room temperature, in r²SCAN+rVV10, PBEsol and the LDA: 11 values are off by a mean 17%, 27% and 15%, or with signs −14%, −27% and −9% (mark 15%). That misses.", "Lattice constants from rutile to RuO₂, IrO₂ and SnO₂, in r²SCAN+rVV10, PBEsol and the LDA: 6 changes are off by 10%, 17% and 16% of their mean size (mark 20%); the sign is right in 6, 6 and 6 of 6 (mark 100%). That passes.", "Undoped oxides' lattice constants at room temperature, in r²SCAN+rVV10, PBEsol and the LDA: 12 values are off by a mean 0.2%, 0.3% and 1.2%, or with signs −0.2%, −0.3% and −1.2% (mark 0.5%). That passes.", "Undoped oxides' optical permittivity, which for the first method is PBEsol's on its structure, in r²SCAN+rVV10, PBEsol and the LDA: 7 values are off by a mean 15%, 16% and 15%, or with signs 15%, 16% and 15% (mark 10%). That misses.", "Undoped oxides' gaps, mostly optical ones, in HSE06, the dielectric-dependent hybrid, r²SCAN+rVV10, PBEsol and the LDA: 18 values are off by a mean 8%, 6%, 29%, 42% and 40%, or with signs −2.6%, 3.0%, −29%, −42% and −40% (mark 10%); 11 changes are off by 38%, 20%, 38%, 48% and 43% of their mean size (mark 50%); the sign is right in 10, 11, 10, 9 and 10 of 11 (mark 80%). That passes.", "Undoped rutile TiO₂ is much too soft here. So it probably turns polar too readily with strain or dopants. In PBEsol even the stress-free crystal distorts, by its vibration at (½, ½, ¼), which the real one doesn't.", "A ferroelectric cell's permittivity is that of one frozen domain. So a dopant or strain that makes it more polar can lower it here, and yet raise it at room temperature, by bringing the Curie point nearer. No such permittivity has a check against measurements.", "A finer k-mesh moved a soft mode's force constant by up to 0.1 eV/Å² in rutile, anatase and SrTiO₃, which is about 3% of a permittivity of 100, and 30% of one of 1,000. Equivalent axes can differ by as much. Four cases were repeated whole on finer meshes, which moved their gaps by under 1%.", "In the first 63 repeats in Quantum ESPRESSO, with other potentials, PBEsol's 1/ε differed by a median 3%. Soft crystals differed more: KTaO₃'s permittivity was about 330 here and 2,500 there, and BaO's 109 and 75.", "The learned potential slightly favours polar forms. Of the first 135 cells that were searched again from another seed, two ended lower, by 1 and 4 meV per formula unit. "], "doubts": ["Some of these results are doubtful; see the notes after them."], "optical_permittivity_along_a_b_c": {"LDA": [7.49, 7.42, 8.86]}, "its_share_of_the_ions'_permittivity": {"r²SCAN+rVV10": [0.44, 0.98, 0.59], "LDA": [0.3, 0.97, 0.72]}, "gap_eV": {"r²SCAN+rVV10": 2.21, "LDA": 1.84, "HSE06": 3.41, "dielectric-dependent hybrid": 3.01}, "dielectric-dependent_hybrid's_share_of_exact_exchange": 0.127, "space_group": {"r²SCAN+rVV10": "P2_1/c", "PBEsol": "P2_1/c", "LDA": "P2_1/c"}, "a_b_c_A": {"r²SCAN+rVV10": [4.595, 4.556, 2.953], "LDA": [4.564, 4.524, 2.921]}, "angles_deg": {"r²SCAN+rVV10": [90.0, 89.9, 90.0], "LDA": [90.0, 89.9, 90.0]}, "volume_per_formula_unit_A3": {"r²SCAN+rVV10": 30.91, "LDA": 30.16}, "as_a_film": {"electrode's_a_c_A": {"r²SCAN+rVV10": [4.474, 3.161], "LDA": [4.44, 3.14]}, "strain_of_a_c_that_sets_the_plane_percent": {"r²SCAN+rVV10": [-0.6, 1.78], "LDA": [-0.61, 1.89]}, "energy_over_the_stress-free_cell_meV_per_formula_unit": {"r²SCAN+rVV10": 0.6, "LDA": 0.5}}, "what_explains_them_in_r²SCAN+rVV10": {"by_element": {"Ti": {"shortest_bond_A": 1.945, "coordination": 6.0, "largest_shift_A": 0.0}, "O": {"largest_shift_A": 0.01}}, "framework's_bonds": {"ideal": 48, "lost": 0, "new": 0}, "valence_edge": {"elements'_shares": {"O": 0.97}}, "conduction_edge": {"elements'_shares": {"Ti": 0.96}}}, "r²SCAN+rVV10_structure": {"cell_A": [[4.595, 4.556, -0.05], [4.595, -4.556, -0.05], [-4.671, 0.0, -5.855]], "fractional_positions": {"Ti": "0.3750 0.8750 0.7500; 0.1250 0.6250 0.2500; 0.8750 0.3750 0.7500; 0.2500 0.2500 0.5000; 0.6250 0.1250 0.2500; 0.0000 0.0000 0.0000; 0.7500 0.7500 0.5000; 0.5000 0.5000 0.0000", "O": "0.3770 0.1792 0.7499; 0.3730 0.5708 0.7501; 0.0542 0.7520 0.4999; 0.4458 0.7480 0.5001; 0.1230 0.3208 0.2501; 0.1270 0.9292 0.2499; 0.1958 0.4980 0.0001; 0.8730 0.0708 0.7501; 0.8770 0.6792 0.7499; 0.5542 0.2520 0.4999; 0.9458 0.2480 0.5001; 0.6270 0.4292 0.2499; 0.3042 0.0020 0.9999; 0.6958 0.9980 0.0001; 0.6230 0.8208 0.2501; 0.8042 0.5020 0.9999"}}, "notes_on_the_results": {"doubts": ["In PBEsol a vibration that carries a dipole is so soft that the static permittivity normal to the film is uncertain by more than 20%.", "The functionals differ more than twofold on the static permittivity normal to the film.", "In PBEsol a vibration is so flat that the space group, and the directions of any tilts or polarisation, aren't settled."]}, "run_times": ["a search with the learned potential PET-MAD, 3 runs (12 to 24 atoms): 35 to 83 s each on 16 vCPUs (AMD EPYC).", "PBEsol relaxation in VASP, 7 runs (12 to 24 atoms): 243 to 577 s each on 16 vCPUs (AMD EPYC, Intel Xeon).", "PBEsol forces on displaced atoms in VASP, 10 runs (24 atoms): 512 to 931 s each on 16 vCPUs (AMD EPYC, Intel Xeon).", "r²SCAN+rVV10 relaxation in VASP, 3 runs (12 to 24 atoms): 963 to 1,492 s each on 16 vCPUs (AMD EPYC).", "PBEsol permittivity and Born charges by perturbation theory in VASP, 3 runs (24 atoms): 1,090 to 1,226 s each on 16 vCPUs (AMD EPYC).", "r²SCAN+rVV10 forces on displaced atoms in VASP, 5 runs (24 atoms): 642 to 1,006 s each on 16 vCPUs (AMD EPYC, Intel Xeon).", "r²SCAN+rVV10 relaxation under constant forces in VASP, 2 runs (24 atoms): 896 to 1,510 s each on 16 vCPUs (AMD EPYC).", "r²SCAN+rVV10 levels on a fine mesh in VASP (24 atoms): 463 s on 16 vCPUs (AMD EPYC).", "PBEsol relaxation under constant forces in VASP (24 atoms): 761 s on 16 vCPUs (AMD EPYC).", "PBEsol levels on a fine mesh in VASP, 3 runs (24 atoms): 168 to 320 s each on 16 vCPUs (AMD EPYC, Intel Xeon).", "LDA relaxation in VASP, 3 runs (12 to 24 atoms): 231 to 877 s each on 16 vCPUs (AMD EPYC).", "LDA forces on displaced atoms in VASP, 2 runs (24 atoms): 286 to 598 s each on 16 vCPUs (AMD EPYC, Intel Xeon).", "LDA permittivity and Born charges by perturbation theory in VASP (24 atoms): 649 s on 16 vCPUs (Intel Xeon).", "LDA relaxation under constant forces in VASP (24 atoms): 351 s on 16 vCPUs (AMD EPYC).", "LDA levels on a fine mesh in VASP (24 atoms): 191 s on 16 vCPUs (AMD EPYC).", "HSE06 single point in VASP, 2 runs (24 atoms): 433 to 667 s each on 32 vCPUs (AMD EPYC, Intel Xeon).", "dielectric-dependent hybrid single point in VASP (24 atoms): 391 s on 32 vCPUs (AMD EPYC)."]}